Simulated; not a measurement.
{"formula": "V2Pd6Au", "space_group": "C2/m", "property": "Mössbauer parameters", "of": {"nucleus": "197Au"}, "method": {"name": "r²SCAN", "program": "dft", "known_error": "Those of linear gold(I) were 11 to 38% too small, and those of square-planar gold(III) up to 1.9 mm/s off, most of all where the measured one is near zero. These runs use the DFT code's usual PAW data, as the ground state did."}, "notes": ["The hyperfine field rests on the calculated magnetic order, leaves out its orbital and dipolar parts, which can be as large, and isn't given as a value. It has hardly been tested at this nucleus, and may be several times off.", "Spin–orbit coupling is left out, which can move the gradients at and beside Au. In our tests it moved some heavy elements' by next to nothing, and Bi's in Bi₂Se₃ by over half.", "The gradients are those of the magnetic state, whose order, uneven filling of the orbitals or slight distortion can give a site a gradient or an asymmetry that the structure's symmetry forbids.", "The line was fitted to shifts from −1.47 to +2.45 mm/s, so one outside that range may be further off.", "The remaining notes are on the crystal's structure and ground state.", "r²SCAN can give a metal moments that are too large, or that the real one lacks, and can choose the wrong order."], "values": {"sites": {"Au": {"isomer_shift_mm_per_s": null, "quadrupole_splitting_mm_per_s": -1.81, "Vzz_1e21_V_per_m2": -16.8, "asymmetry": 0.29, "Vzz_axis": "at 40° to its shortest bond (to Pd)", "contact_hyperfine_field_T": null}}}, "structure": {"cell": {"a": 8.778, "b": 3.893, "c": 8.287, "beta": 108.51}, "sites": [["V", "4i", 0.3254, 0, 0.7658], ["Pd", "4i", 0.0015, 0, 0.3316], ["Pd", "4i", 0.3312, 0, 0.4431], ["Pd", "4i", 0.3328, 0, 0.1114], ["Au", "2a", 0, 0, 0]], "relaxed_in": "r²SCAN", "starting_structure": "a calculated one from the Alexandria database"}, "ground_state": {"method": "r²SCAN", "program": "dft", "energy_above_hull_meV_per_atom": 10, "magnetic_order": "antiferromagnetic"}, "notes_on_the_results": {"notes": ["The parameters are for atoms at rest. Velocities are for the γ ray of 77.3 keV. The splitting has the sign of eQVzz, for the ground level's tabulated quadrupole moment Q of +547 mb (Stone, IAEA, INDC(NDS)-0833, 2021).", "At Au the isomer shift comes out as +3.01 mm/s.", "At Au the calculation gives a contact hyperfine field of size 10.8 T.", "By Löwdin's projections in the DFT code, Au's d orbitals hold 9.66 electrons, and dxy + dx²−y² − (dxz + dyz)/2 − dz² is −0.02, with z along the axis of Vzz. These counts move charge from anions to cations, so they compare only between sites with like neighbours, and to about 0.03 electron. A positive imbalance makes Vzz more positive, but uneven p orbitals, which aren't counted, often outweigh it.", "The isomer shift is against a source in Pt, from the density at the nucleus by a straight line that is fitted to the measured shifts of 12 sites. It misses those by nearly a fifth of their range, so the shift isn't given as a value."]}, "run_times": {"this_property": ["r²SCAN single point with electric field gradients (18 atoms, 728 k-points, spin-polarised): 7.6 min on 60 vCPUs (Intel Xeon).", "r²SCAN single point with electric field gradients on a coarser k-mesh as a check (18 atoms, 360 k-points, spin-polarised): 3.3 min on 16 vCPUs (Intel Xeon).", "r²SCAN single point (18 atoms, 360 k-points, spin-polarised): 2.9 min on 16 vCPUs (AMD EPYC).", "Together these used 9.3 vCPU-hours."]}}